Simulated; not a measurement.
{"title": "SiH₂* → SiH* + H*, bridging neighbouring atoms of two dimers in one row (Ge and Ge) on Ge(001)-2×1, strained by −3.0% in its plane", "sort": "decomposition of an adsorbed fragment", "process": "epitaxy on Ge from the vapour, or its doping, pretreatment or contamination", "equation": "SiH₂* → SiH* + H*", "surface": "Ge(001)-2×1, strained by −3.0% in its plane: rows of dimers, eight to a cell. It is clean but for the reacting site. The site is neighbouring atoms of two dimers in one row (Ge and Ge), which the group bridges. In the equation, * marks a group on the surface.", "series": [{"series": "decomposition of an adsorbed fragment, as the strain changes (reaction: SiH₂* → SiH* + H*; crystal: Ge; face: (001)-2×1; cover of the other sites: none; bridging neighbouring atoms of two dimers in one row (Ge and Ge))", "what_changes": "the strain", "here": "strained by −3.0% in its plane"}, {"series": "decomposition of an adsorbed fragment, as the crystal changes (reaction: SiH₂* → SiH* + H*; face: (001)-2×1; cover of the other sites: none; site: neighbouring atoms of two dimers in one row, bridged; strain: strained by −3.0% in its plane)", "what_changes": "the crystal", "here": "Ge, bridging neighbouring atoms of two dimers in one row (Ge and Ge)"}, {"series": "decomposition of an adsorbed fragment, as the site changes (reaction: SiH₂* → SiH* + H*; crystal: Ge; face: (001)-2×1; cover of the other sites: none; strain: strained by −3.0% in its plane)", "what_changes": "the site", "here": "bridging neighbouring atoms of two dimers in one row (Ge and Ge)"}], "method": {"slab": "The slab has 7 atomic layers, and was built, before its strain, at the bulk's r²SCAN+rVV10 lattice constants. Its lowest two layers are held, as is the underside's ending of H. The top's reconstruction and cover were chosen, and weren't tested against others. For this record DFT relaxed all but the 64 held atoms of the slab's 147 (Ge₁₁₂SiH₃₄), in a periodic cell of 15.52 by 15.52 Å at 90° (2.41 nm²) that is 25 Å high.", "dft": "Plane-wave PAW DFT in our DFT code, with a cutoff of 510 eV (around which the plane waves fade out), the single k-point (0.25, 0.25), Gaussian smearing of 0.02 eV and a dipole correction. Structures were converged on r²SCAN+rVV10's own forces, to 0.03 eV/Å unless a doubt says otherwise, by our optimiser, in which a learned potential only chooses the next point. Each energy is then a single point with a search for lower electronic states, magnetic ones included. The values in HSE06-D3(BJ), rev-vdW-DF2 and RPBE are such single points on r²SCAN+rVV10's structures, and not those methods' own minima or saddles. RPBE has no dispersion term, so can put a state that dispersion binds, as it does a large adsorbed molecule, far too high. The values on a finer k-mesh are single points on the same structures. VASP 6.6.1 repeated r²SCAN+rVV10's single points, with its own PAW datasets and a cutoff of 600 eV.", "search": "Paths were searched with the potential PET-MAD (PET-MAD-S 1.6, learned from r²SCAN without spin), with D3(BJ) added. From 4 choices of reacting atoms it relaxed 97 poses with the bonds half made, tried to climb from 3 of them to saddles, and drove the bonds from 10 other starts, and found 12 paths, repeats included. The choices were of these sorts: the group's H moves to a surface Ge atom that is bonded to its site; the group's H moves to a surface Ge atom that is three or more bonds from its site. 3 of the lowest paths were then tried in DFT. The record gives one that runs downhill from the gas if there is one, and otherwise the lowest, preferring those without side reactions. Each saddle has a negative curvature in DFT, and was followed down on both sides. A lower path, or another reaction altogether, may exist.", "zero_point_terms": "They are harmonic, from the vibrations of 8 atoms at and around the reacting bonds, with all the others held. Each is for r²SCAN+rVV10's own states, and needn't suit a method whose value is between others.", "warnings": "The optimiser's points go through the program's interface for dynamics, which can warn of a trajectory's energy whenever the search jumps to an unrelated structure. A real change of electronic state at a given structure shows against its single point, and is then listed as a doubt."}, "known_errors": ["This sort of step missed our check against measurements. Against a barrier that we estimated from the measured lifetime of SiH₃ on Si(001) and an assumed prefactor, with zero-point terms added and the lowest of our mechanisms, r²SCAN+rVV10 was 0.34 eV too low (36% of its size). On the same structures the error was 0.34 eV (37%) in HSE06-D3(BJ), 0.53 eV (56%) in rev-vdW-DF2, 0.40 eV (43%) in RPBE.", "In 94 random steps of this kind, a second search with two to four times the tries found a path more than 0.1 eV lower, or one with no barrier, in 6, where barriers averaged 1.0 eV. Six slower ones hadn't ended, and neither search can find a mechanism that wasn't among its routes.", "On our structures, mostly of non-metals, VASP's single points repeated 133 of r²SCAN+rVV10's barriers to 0.008 eV on average (1% of their mean size), and 159 reaction energies to 0.012 eV (1%). A finer k-mesh moved such values by under 0.01 eV on average (under 1%), and by 0.17 eV at most.", "Energies are electronic ones, extrapolated to no smearing, with no zero-point, thermal or entropy terms and no spin–orbit coupling. They hold for this slab and coverage, and the slab's size wasn't varied for this case."], "doubts": ["Some of these results are doubtful; see the notes after them."], "reacting_bonds": {"site_and_mechanism": "the group's H moves to a surface Ge atom that is bonded to its site", "bonds_to_form": ["H147–Ge12"], "bonds_to_break": ["Si145–H147"]}, "outcome": "One saddle was found on the path.", "values": [{"quantity": "barrier", "definition": "The energy of the saddle less that of the surface before the step.", "eV": {"r²SCAN+rVV10": 1.17, "HSE06-D3(BJ)": 1.24, "rev-vdW-DF2": 1.11, "RPBE": 1.16, "r²SCAN+rVV10 on a finer k-mesh": 1.17, "r²SCAN+rVV10 in VASP": 1.18}, "agreement": "The slab's 3 methods with dispersion span 0.13 eV, or 11% of r²SCAN+rVV10's value.", "zero_point_term_to_add_eV": {"r²SCAN+rVV10": -0.09}}, {"quantity": "reverse barrier", "definition": "The energy of the saddle less that of the path's end.", "eV": {"r²SCAN+rVV10": 0.69, "HSE06-D3(BJ)": 0.71, "rev-vdW-DF2": 0.59, "RPBE": 0.58, "r²SCAN+rVV10 on a finer k-mesh": 0.7, "r²SCAN+rVV10 in VASP": 0.69}, "agreement": "The slab's 3 methods with dispersion span 0.12 eV, or 17% of r²SCAN+rVV10's value.", "zero_point_term_to_add_eV": {"r²SCAN+rVV10": -0.06}}, {"quantity": "reaction energy", "definition": "The energy of the path's end less that of the surface before the step. It's negative where the step releases energy. The product is the minimum in which this path ends, and may not be the lowest.", "eV": {"r²SCAN+rVV10": 0.48, "HSE06-D3(BJ)": 0.53, "rev-vdW-DF2": 0.52, "RPBE": 0.58, "r²SCAN+rVV10 on a finer k-mesh": 0.48, "r²SCAN+rVV10 in VASP": 0.49}, "agreement": "The slab's 3 methods with dispersion agree on the sign, and span 0.05 eV, or 10% of r²SCAN+rVV10's value. RPBE, without dispersion, has the same sign as r²SCAN+rVV10.", "zero_point_term_to_add_eV": {"r²SCAN+rVV10": -0.03}}, {"quantity": "reaction energy to the lowest product found", "definition": "The same equation's energy, to the lowest product of a separate search over sites and conformers, which a learned potential proposed and DFT relaxed. No path to that product was calculated. This case's series take this value. Its route or site, before it relaxed: the group's H moves to a surface Ge atom that is bonded to its site. In it Ge12 is bonded to H147, Ge28, Ge24 and Ge11; Si145 is bonded to H146, Ge11, Ge15 and Ge27; H147 is bonded to Ge12.", "eV": {"r²SCAN+rVV10": -0.2, "HSE06-D3(BJ)": -0.16, "rev-vdW-DF2": -0.07, "RPBE": 0.01, "r²SCAN+rVV10 on a finer k-mesh": -0.21, "r²SCAN+rVV10 in VASP": -0.19}, "agreement": "The slab's 3 methods with dispersion agree on the sign, and span 0.13 eV, or 65% of r²SCAN+rVV10's value."}], "rate_constants": {"about": "log₁₀ of rates in s⁻¹ over one saddle at one site, by harmonic transition-state theory. Each takes its method's energies, and r²SCAN+rVV10's quantum vibrations of the atoms that the zero-point terms cover, with those under 50 cm⁻¹ raised to that. The spread is that of the methods with dispersion. It isn't the whole error, since tunnelling, other paths, anharmonic motion and the other atoms' entropy are left out. None is given where a barrier is too low for the theory, or from a molecule that the method binds by under 3kT. They haven't been checked against measurements, and aren't rates of growth or etching.", "tables": [{"of": "From the surface before the step over the saddle.", "rates": [{"celsius": 300, "log10_per_second": {"r²SCAN+rVV10": 3.4, "HSE06-D3(BJ)": 2.7, "rev-vdW-DF2": 3.9, "RPBE": 3.5}, "spread_in_decades": 1.2}, {"celsius": 400, "log10_per_second": {"r²SCAN+rVV10": 4.8, "HSE06-D3(BJ)": 4.3, "rev-vdW-DF2": 5.3, "RPBE": 4.9}, "spread_in_decades": 1.0}, {"celsius": 500, "log10_per_second": {"r²SCAN+rVV10": 5.9, "HSE06-D3(BJ)": 5.4, "rev-vdW-DF2": 6.3, "RPBE": 6.0}, "spread_in_decades": 0.9}]}, {"of": "Backwards from the path's end over the saddle.", "rates": [{"celsius": 300, "log10_per_second": {"r²SCAN+rVV10": 7.3, "HSE06-D3(BJ)": 7.0, "rev-vdW-DF2": 8.1, "RPBE": 8.2}, "spread_in_decades": 1.1}, {"celsius": 400, "log10_per_second": {"r²SCAN+rVV10": 8.1, "HSE06-D3(BJ)": 7.9, "rev-vdW-DF2": 8.8, "RPBE": 8.9}, "spread_in_decades": 0.9}, {"celsius": 500, "log10_per_second": {"r²SCAN+rVV10": 8.7, "HSE06-D3(BJ)": 8.6, "rev-vdW-DF2": 9.4, "RPBE": 9.4}, "spread_in_decades": 0.8}]}]}, "states": {"about": "All of these are r²SCAN+rVV10's, unless a key names another method. An atom's number is its place in the cell, and a bonded neighbour is any atom within about 1.3 times the sum of the covalent radii, which at a saddle can be a mere contact. Energies count from the surface before the step, with any arriving gas far away. An imaginary wavenumber is from DFT's curvature along a direction that the optimiser's model gave, so its size is a lower limit. Stiff vibrations are the harmonic ones above 1300 cm⁻¹, of the atoms around the reacting bonds alone. Bader's charges are left out where their basins were doubtful, and on a slab with covalent bonds between like atoms, where their signs can mislead. Löwdin's are on another scale, and are too positive by the electrons that their orbitals miss, as their mean shows. A slab's gap and edges are those of the whole thin slab at its k-points, surface states and underside included, so they aren't the material's own. Those points omit Γ, so they can overstate even the slab's gap, and serve only to compare states. The dipole is the whole cell's, and is positive where its positive end is on top.", "in_order": [{"state": "the surface before the step", "is": "a minimum", "energy_eV": 0.0, "lengths_Å": {"H147–Ge12": 4.81, "Si145–H147": 1.49}, "stiff_vibrations_per_cm": [2149, 2173], "bonded_neighbours_Å": {"Ge12": "Ge28 2.40, Ge24 2.40, Ge11 2.48", "Si145": "H147 1.49, H146 1.49, Ge15 2.44, Ge11 2.45", "H147": "Si145 1.49"}, "loewdin_charges_e": {"Ge12": 0.21, "Si145": 0.39, "H147": -0.06, "mean of all atoms": 0.03}, "gap_eV": {"r²SCAN+rVV10": 0.73, "HSE06-D3(BJ)": 1.09}, "band_edges_from_the_vacuum_eV": {"r²SCAN+rVV10": {"highest_filled": -4.97, "lowest_empty": -4.24}, "HSE06-D3(BJ)": {"highest_filled": -5.08, "lowest_empty": -3.99}}, "dipole_e_Å": -0.03}, {"state": "the path's start", "is": "a minimum", "energy_eV": 0.0, "lengths_Å": {"H147–Ge12": 4.83, "Si145–H147": 1.49}}, {"state": "the saddle", "is": "a saddle", "energy_eV": 1.17, "lengths_Å": {"H147–Ge12": 1.68, "Si145–H147": 2.04}, "angles_deg": {"Si145–H147–Ge12": 104}, "imaginary_wavenumber_per_cm": 553, "stiff_vibrations_per_cm": [1478, 2096], "bonded_neighbours_Å": {"Ge12": "H147 1.68, Ge28 2.43, Ge11 2.51, Ge24 2.52, Si145 2.93", "Si145": "H146 1.50, Ge11 2.35, Ge15 2.51, Ge12 2.93", "H147": "Ge12 1.68"}, "loewdin_charges_e": {"Ge12": 0.11, "Si145": 0.43, "H147": -0.05, "mean of all atoms": 0.03}, "gap_eV": {"r²SCAN+rVV10": 0.64, "HSE06-D3(BJ)": 0.97}, "dipole_e_Å": 0.02}, {"state": "the path's end", "is": "a minimum", "energy_eV": 0.48, "lengths_Å": {"H147–Ge12": 1.54, "Si145–H147": 3.74}, "stiff_vibrations_per_cm": [2044, 2051], "bonded_neighbours_Å": {"Ge12": "H147 1.54, Ge24 2.42, Ge28 2.43, Ge11 2.51", "Si145": "H146 1.51, Ge15 2.40, Ge11 2.41", "H147": "Ge12 1.54"}, "loewdin_charges_e": {"Ge12": 0.1, "Si145": 0.28, "H147": -0.02, "mean of all atoms": 0.03}, "gap_eV": {"r²SCAN+rVV10": 0.67, "HSE06-D3(BJ)": 1.01}, "dipole_e_Å": -0.06}]}, "structures": {"about": "Positions in Å of the reacting groups and the atoms that hold them, with the vacuum along +z. The slab is periodic in its plane, so two bonded atoms may be printed a cell apart. The minima and saddles are r²SCAN+rVV10's.", "the path's start": "Ge11 8.40 7.97 15.57; Ge12 10.82 7.81 15.08; Ge15 8.55 11.43 15.58; Ge24 11.56 5.65 14.32; Ge28 11.60 9.91 14.23; Si145 7.61 9.73 17.07; H146 6.13 9.64 16.96; H147 7.97 9.64 18.52", "the saddle": "Ge11 8.28 7.85 15.33; Ge12 10.79 7.95 15.35; Ge15 8.80 11.35 15.58; Ge24 11.51 5.72 14.43; Ge28 11.55 9.91 14.14; Si145 8.86 9.33 17.07; H146 9.02 9.06 18.54; H147 10.76 8.58 16.90", "the path's end": "Ge11 8.54 7.87 15.46; Ge12 11.05 7.77 15.46; Ge15 8.57 11.57 15.43; Ge24 11.53 5.70 14.29; Ge28 11.61 9.84 14.34; Si145 8.31 9.74 16.96; H146 9.60 9.69 17.75; H147 11.47 7.75 16.94"}, "notes_on_the_results": {"doubts": ["A further relaxation, which began with an unpaired electron on each lone dangling bond, lowered the surface before the step by 0.33 eV in r²SCAN+rVV10, and the values use that form. The way to it wasn't calculated, and any other state with two such bonds may be too high by about as much."]}, "run_times": ["relaxations with the learned potential PET-MAD and D3(BJ) (147 atoms): 56 s on 8 vCPUs (AMD EPYC).", "r²SCAN+rVV10 relaxation in our DFT code, with the learned potential PET-MAD choosing the steps, 9 runs (147 to 149 atoms): 119 to 1,257 s each on 16 vCPUs (AMD EPYC, AMD EPYC 9755, Intel Xeon).", "r²SCAN+rVV10 single point in our DFT code, with a search for lower electronic states, 10 runs (147 atoms): 221 to 786 s each on 16 vCPUs (AMD EPYC, Intel Xeon).", "search for the step's paths with the learned potential PET-MAD and D3(BJ) (147 atoms): 1,360 s on 16 vCPUs (AMD EPYC).", "r²SCAN+rVV10 search for saddles and their ends in our DFT code, with the learned potential PET-MAD choosing the steps (147 atoms): 2,666 s on 16 vCPUs (AMD EPYC).", "rev-vdW-DF2 single point in our DFT code, with a search for lower electronic states, 2 runs (147 atoms): 306 to 470 s each on 16 vCPUs (Intel Xeon).", "RPBE single point in our DFT code, with a search for lower electronic states, 2 runs (147 atoms): 186 to 195 s each on 16 vCPUs (AMD EPYC, Intel Xeon).", "a run of our DFT code that needed more memory, 2 runs (147 atoms): 478 to 481 s each on 16 vCPUs (AMD EPYC, Intel Xeon).", "HSE06-D3(BJ) single point in our DFT code, with a search for lower electronic states (147 atoms): 916 s on 32 vCPUs (Intel Xeon).", "r²SCAN+rVV10 single point in our DFT code, with a search for lower electronic states, 2 runs (147 atoms): 1,211 to 1,442 s each on 60 vCPUs (Intel Xeon).", "rev-vdW-DF2 single points on 2 structures in our DFT code, with a search for lower electronic states (147 atoms): 454 s on 16 vCPUs (AMD EPYC).", "RPBE single points on 2 structures in our DFT code, with a search for lower electronic states (147 atoms): 415 s on 16 vCPUs (AMD EPYC).", "HSE06-D3(BJ) single points on 2 structures in our DFT code, with a search for lower electronic states (147 atoms): 4,566 s on 32 vCPUs (Intel Xeon).", "r²SCAN+rVV10 single points on 2 structures in our DFT code, with a search for lower electronic states (147 atoms): 1,446 s on 60 vCPUs (Intel Xeon).", "r²SCAN+rVV10 force constants by finite differences in our DFT code, 3 runs (147 atoms): 1,330 to 2,828 s each on 16 vCPUs (AMD EPYC, Intel Xeon).", "search for the lowest product with the learned potential PET-MAD and D3(BJ) (147 atoms): 263 s on 16 vCPUs (Intel Xeon).", "HSE06-D3(BJ) single point in our DFT code, with a search for lower electronic states (147 atoms): 40 s on one H100."]}